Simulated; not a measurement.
{"formula": "Cr2NbSe6", "space_group": "C2/m", "property": "one free layer's structure and bands, and the energy to peel it off the crystal", "method": {"name": "r²SCAN+rVV10", "program": "dft", "known_error": "Layers with moments or a Hubbard U are all but untested against measurement, and in our tests of r²SCAN+rVV10 on others its exfoliation energies lay within the wide scatter of measurements for three crystals and 35% under the one measurement for a fourth, and of gapless layers only graphene has been compared, whose work function it put 0.3 eV too low."}, "notes": ["The layer's values leave out spin–orbit coupling.", "The free layer keeps the order of spins that it has within the crystal, and no other was tried.", "r²SCAN can give a metal moments that the real one lacks, so the layer's may be false, and so may the bands that it has with them.", "The shortest contact between the crystal's layers is Se–Se.", "The layer was relaxed with about 14 Å of vacuum between its images, keeping its symmetry, and wasn't tested for distortions or unstable vibrations. Its cell is converged to about 0.3% by its stress, with any steps made between relaxations in fixed cells.", "The space group and the ground state are the bulk crystal's, as are the sizes of the errors in the later notes, though their warnings about the method hold for the layer too.", "The remaining notes are on the crystal's structure and ground state.", "Without a U, r²SCAN+rVV10 can turn an insulating sulfide or selenide with moments into a metal, as r²SCAN did GaV₄S₈ in our tests, though most such metals had no gap in HSE06 either.", "r²SCAN+rVV10 can give a metal moments that are too large, or that the real one lacks, and can choose the wrong order."], "caution": "Some of these results are doubtful; see the notes after them.", "values": {"exfoliation_energy_meV_per_Å2": 21.0, "exfoliation_energy_meV_per_atom": 74, "exfoliation_energy_from_a_better_stacking_meV_per_Å2": 24.2, "layer_band_gap_eV": 0.0, "layer_states_at_fermi_level_per_eV_per_atom": 0.31, "layer_work_function_eV": 5.84, "layer_magnetic_order": "ferromagnetic", "layer_net_moment_μB_per_formula_unit": 5.39, "layer_thickness_between_outermost_nuclei_Å": 3.23, "layer_strain_when_freed_percent": {"least": -0.9, "greatest": -0.6}, "layer_spacing_in_the_crystal_Å": 6.17, "shortest_contact_between_layers_Å": 3.62}, "structure": {"free_layer": {"layer_group_in_its_standard_setting": "c2/m11", "cell": {"a": 3.496, "b": 9.168, "gamma": 100.99}, "columns": ["element", "x", "y", "height_Å", "moment_within_its_sphere_μB"], "atoms": [["Cr", 0.3359, 0.6719, 0.0, 2.72], ["Cr", 0.6641, 0.3281, 0.0, 2.72], ["Nb", 0.0, 0.0, 0.0, 0.17], ["Se", 0.5573, 0.1145, -1.613, -0.06], ["Se", 0.8866, 0.7733, -1.558, -0.1], ["Se", 0.2229, 0.4458, -1.44, -0.16], ["Se", 0.7771, 0.5542, 1.44, -0.16], ["Se", 0.1134, 0.2267, 1.558, -0.1], ["Se", 0.4427, 0.8855, 1.613, -0.06]], "relaxed_in": "r²SCAN+rVV10"}, "bulk_crystal": {"cell": {"a": 15.807, "b": 3.526, "c": 7.413, "beta": 107.62}, "sites": [["Cr", "4i", 0.3364, 0, 0.6732], ["Nb", "2a", 0, 0, 0], ["Se", "4i", 0.1698, 0, 0.0893], ["Se", "4i", 0.1708, 0, 0.5698], ["Se", "4i", 0.4975, 0, 0.2545]], "relaxed_in": "r²SCAN+rVV10", "starting_structure": "a calculated one from the Alexandria database"}}, "ground_state": {"method": "r²SCAN+rVV10", "program": "dft", "energy_above_hull_meV_per_atom": 49, "magnetic_order": "ferromagnetic"}, "notes_on_the_results": {"notes": ["By an estimate from runs of rigid layers, the crystal would gain 3.2 meV/Å² by sliding its layers to another stacking."]}, "run_times": {"this_property": ["r²SCAN+rVV10 single point, 11 runs (9 atoms, spin-polarised): from 25 s (96 k-points, cell with vacuum) to 92 s (1,056 k-points) on 16 vCPUs (AMD EPYC), summing to 12 min.", "r²SCAN+rVV10 relaxation in a fixed cell, 4 runs (9 atoms, 96 k-points, spin-polarised, cell with vacuum): from 29 s (4 steps) to 38 s (5 steps) on 16 vCPUs (AMD EPYC), summing to 2.3 min.", "r²SCAN+rVV10 single point with band energies (9 atoms, 96 k-points, bands at 114 k-points, spin-polarised, cell with vacuum): 37 s on 16 vCPUs (AMD EPYC).", "Together these used 4.1 vCPU-hours."]}}